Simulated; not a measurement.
{"material": "amorphous SiO₂/largely crystalline HfO₂ with an oxide layer of 50% Ag and 50% Lu, at 10.9×10¹⁴ cations/cm²", "family": "thinner and thicker dipole layers between amorphous silica and largely crystalline hafnia", "design": {"dopant": "Lu", "codopant": "Ag", "share": 50, "cations": 12}, "added_cations_1e14_per_cm2": {"Ag": 5.44, "Lu": 5.44}, "method": "Learned potentials made this structure. NEP89 quenched the two films, and PET-MAD relaxed them, and then, with every mass set to 25 u, melted the middle of the stack at 5000 K, held it at 3200 K for 4.5 ps, cooled it to 1400 K in 9 ps and then to 100 K, and relaxed it. r²SCAN at 500 eV (PAW, Γ point, dipole correction) then relaxed it for up to 12 steps, towards 0.12 eV/Å. Atoms tagged 0 stayed where the potentials put them, and those tagged 2 moved as one body. The undoped stacks' and crystalline oxides' values were calculated beforehand in the DFT code, with the same PAW files. A threshold shift is the vacuum step of a blank, which is the same stack with a layer of HfO₂, less this stack's. The blank's layer has as many cations as this one. What HSE06 adds to the blank is taken from a blank with eight. No cell was tested for whether bonds still join the silica to the hafnia.", "check_against_measurements": "At this dose the method failed its check. With La, Al and Y, mean shifts from the blank were 0.37 V off, where predicting no shift gives 0.29, though the three came out in the measured order. From the stack with no layer, which wasn't the check's zero, they were 0.20 V off. The measured values were interpolated or scaled from other doses, and the other elements and quantities are unchecked at this one. No measured shift was compared for Ag. No measured shift was compared for Lu.", "limits": "There is no silicon channel, gate metal or fixed charge, and the layer was put at the interface by hand. The potentials have no explicit long-range electrostatics. PET-MAD's energies favour large dipoles more than r²SCAN's do, so it probably exaggerates differences between layers. The slab's free faces can set its gap. The melt's height is fixed by an assumed volume for each oxide, which the added thickness mostly repeats.", "note": "This is one small glass. Its step scatters from glass to glass by 0.6 to 1.2 V, depending on the layer, so only the mean of many is a prediction. A state's shares are as the DFT code divides it among the atoms, and another division would give other shares.", "zero_of_the_shifts": "The blank only adds HfO₂ to HfO₂, which should shift nothing, yet its vacuum step lies 0.41 ± 0.05 V from that of the stack with no layer, for an unknown cause. So the zero of these shifts is unsure by about that much, and those from the blank were mostly more negative than the measured ones.", "threshold_shift_of_all_cells_V": {"mean": -1.001, "standard_error": 0.092, "cells": 122, "mean_from_the_stack_with_no_layer": -0.573}, "r2SCAN": {"vacuum_step_hafnia_less_silica_eV": -0.933, "slab_gap_eV": 2.462, "highest_filled_state_shares": {"Si": 0.01, "O": 0.42, "Hf": 0.02, "Ag": 0.55, "Lu": 0.01}, "lowest_empty_state_shares": {"Si": 0.04, "O": 0.41, "Hf": 0.01, "Ag": 0.51, "Lu": 0.03}, "threshold_shift_V": -1.317, "largest_force_left_eV_per_angstrom": 0.285, "dopants": {"Ag": {"effective_coordination_number": 2.95, "oxygen_bond_angstrom": 2.3, "share_of_its_oxygens_on_Si": 0.75, "share_of_its_oxygens_on_Hf": 0.38}, "Lu": {"effective_coordination_number": 5.21, "oxygen_bond_angstrom": 2.212, "share_of_its_oxygens_on_Si": 0.68, "share_of_its_oxygens_on_Hf": 0.48}}, "Si_O_Si_bridges": 38, "oxygens_on_one_Si": 20, "O_O_bonds": 0}, "structure_from_the_learned_potentials": {"cell_angstrom": [10.5, 10.5, 30.0], "elements": "Si O O O O Si Si O O O Si O Si O O Si Si O Si Si O O O O O O O Si O O Si O O O O O O O Si O Si Si O O Si O Si O O O O Si O O O O Si O O O Si O O Si O O Si O O Si Si Si O Hf Hf O O O O O O O O Hf O Hf O O O O O Hf O Hf O Hf O O O O O Hf Hf O O Hf Hf O O O O O Hf Hf O O O O Hf Hf O O O O Hf Hf O O O O Hf Hf O O Hf Hf O Hf Hf O O O Hf O Ag O Ag O O Lu O Ag O Lu Lu Lu O Ag Ag O O Lu O O Ag O Lu O", "tags": "000001011011011100101010101100101100001101100101011011011110000110100100221222121111112221212121122121112212111222111122122112111222222112212211111111111111111111111111", "positions_angstrom": [[2.89, 8.423, 5.817], [7.888, 6.806, 6.165], [8.286, 2.009, 7.144], [9.665, 8.575, 5.669], [4.387, 8.602, 5.242], [8.526, 4.749, 15.856], [6.776, 9.222, 8.699], [4.341, 3.212, 10.069], [2.389, 10.397, 14.913], [8.072, 8.752, 7.835], [2.976, 8.212, 11.32], [0.098, 4.422, 9.958], [1.938, 3.24, 6.884], [6.874, 10.296, 9.868], [1.503, 8.528, 16.7], [9.324, 5.371, 9.879], [1.843, 8.073, 8.358], [3.144, 2.26, 6.405], [1.448, 6.694, 13.428], [1.388, 6.0, 6.359], [6.55, 2.286, 10.618], [4.971, 0.527, 5.652], [7.866, 10.149, 14.784], [1.742, 9.541, 5.46], [9.408, 3.499, 15.333], [8.966, 5.626, 8.354], [0.08, 0.033, 11.213], [1.402, 10.085, 16.147], [0.643, 9.047, 7.817], [0.4, 2.81, 6.58], [10.441, 1.354, 10.288], [2.182, 4.626, 6.121], [6.882, 7.012, 12.011], [0.776, 8.137, 13.671], [7.006, 9.18, 5.407], [5.868, 2.868, 6.096], [1.496, 6.551, 7.89], [10.315, 5.756, 6.061], [8.894, 9.671, 15.953], [6.425, 7.743, 9.445], [8.16, 8.385, 6.24], [7.874, 3.02, 11.209], [7.869, 3.421, 12.772], [10.125, 0.452, 6.189], [8.85, 5.644, 6.73], [1.268, 2.243, 10.652], [0.329, 9.528, 6.279], [9.468, 6.588, 10.903], [4.987, 1.571, 8.156], [9.109, 2.088, 10.82], [5.065, 5.647, 10.55], [9.874, 1.693, 7.161], [2.809, 9.675, 11.97], [4.576, 8.085, 11.172], [2.157, 7.042, 5.382], [5.376, 8.396, 16.607], [5.816, 7.075, 10.787], [2.522, 4.625, 10.872], [2.41, 6.938, 12.131], [5.635, 9.435, 7.572], [4.702, 1.822, 6.563], [6.578, 3.609, 8.458], [3.113, 8.473, 7.434], [4.128, 4.448, 11.143], [2.152, 8.197, 9.904], [1.97, 3.516, 8.469], [1.534, 3.717, 9.994], [10.328, 1.296, 8.646], [8.047, 4.34, 6.266], [5.612, 2.614, 9.303], [7.188, 3.207, 6.988], [5.518, 9.542, 5.958], [3.381, 2.23, 22.931], [10.38, 0.76, 24.324], [0.22, 7.103, 17.515], [6.877, 2.23, 22.935], [5.126, 4.717, 24.7], [5.132, 7.158, 24.751], [3.897, 9.836, 20.009], [5.133, 9.967, 24.697], [6.596, 0.007, 19.552], [8.602, 10.483, 17.351], [8.634, 5.941, 20.652], [3.449, 0.861, 21.093], [6.634, 2.77, 18.901], [10.183, 7.165, 20.732], [10.378, 4.758, 22.743], [10.375, 7.481, 22.938], [10.386, 10.009, 22.739], [9.027, 0.804, 20.091], [1.633, 9.964, 24.694], [5.158, 9.436, 18.428], [3.378, 4.758, 22.745], [3.373, 7.568, 20.429], [10.379, 2.232, 22.937], [6.912, 6.822, 20.439], [1.57, 1.009, 20.74], [3.379, 7.479, 22.941], [8.627, 4.717, 24.699], [4.924, 5.645, 16.359], [6.883, 7.477, 22.932], [3.251, 1.965, 16.883], [8.455, 9.635, 19.258], [1.516, 3.598, 21.055], [1.633, 1.906, 24.747], [3.382, 0.76, 24.322], [5.609, 4.077, 17.889], [8.625, 7.162, 24.758], [7.024, 8.092, 18.773], [6.07, 5.71, 19.0], [8.618, 3.006, 21.146], [3.385, 10.004, 22.74], [6.879, 6.011, 24.328], [8.627, 3.347, 23.226], [5.238, 7.838, 21.132], [0.409, 3.088, 18.78], [4.52, 0.501, 17.411], [8.9, 8.099, 16.405], [6.878, 0.762, 24.326], [8.628, 8.597, 23.223], [5.076, 2.094, 21.101], [1.626, 4.714, 24.699], [8.633, 9.97, 24.691], [3.708, 7.903, 18.491], [1.917, 4.482, 19.287], [1.628, 8.595, 23.223], [0.559, 6.05, 19.294], [5.039, 2.908, 16.145], [3.479, 3.357, 18.314], [5.127, 1.91, 24.753], [5.128, 3.349, 23.226], [5.132, 8.595, 23.224], [1.623, 7.156, 24.753], [6.88, 10.007, 22.742], [10.374, 6.01, 24.329], [7.034, 1.809, 20.523], [1.565, 8.099, 21.138], [1.63, 3.348, 23.223], [3.376, 6.009, 24.33], [9.737, 5.625, 16.587], [8.627, 1.91, 24.753], [6.88, 4.755, 22.744], [10.484, 2.238, 20.519], [7.379, 4.576, 16.963], [7.443, 9.417, 11.955], [8.09, 4.542, 10.606], [6.394, 0.988, 16.089], [2.508, 6.092, 14.584], [3.261, 5.682, 20.073], [6.826, 6.92, 16.855], [2.477, 3.201, 15.415], [8.084, 1.624, 13.958], [4.432, 4.171, 12.685], [3.451, 7.223, 16.505], [1.173, 10.074, 13.188], [0.893, 4.609, 15.432], [0.243, 5.572, 13.498], [9.677, 2.073, 17.226], [4.838, 0.064, 10.92], [1.616, 0.764, 17.227], [8.533, 8.471, 21.047], [8.432, 5.663, 12.728], [1.817, 5.779, 17.144], [10.394, 10.19, 15.423], [9.895, 8.607, 10.734], [7.829, 5.754, 14.782], [4.174, 4.353, 14.747], [10.05, 8.329, 18.994]]}, "structure_after_r2SCAN": {"cell_angstrom": [10.5, 10.5, 30.0], "elements": "Si O O O O Si Si O O O Si O Si O O Si Si O Si Si O O O O O O O Si O O Si O O O O O O O Si O Si Si O O Si O Si O O O O Si O O O O Si O O O Si O O Si O O Si O O Si Si Si O Hf Hf O O O O O O O O Hf O Hf O O O O O Hf O Hf O Hf O O O O O Hf Hf O O Hf Hf O O O O O Hf Hf O O O O Hf Hf O O O O Hf Hf O O O O Hf Hf O O Hf Hf O Hf Hf O O O Hf O Ag O Ag O O Lu O Ag O Lu Lu Lu O Ag Ag O O Lu O O Ag O Lu O", "tags": "000001011011011100101010101100101100001101100101011011011110000110100100221222121111112221212121122121112212111222111122122112111222222112212211111111111111111111111111", "positions_angstrom": [[2.89, 8.423, 5.817], [7.888, 6.806, 6.165], [8.286, 2.009, 7.144], [9.665, 8.575, 5.669], [4.387, 8.602, 5.242], [8.0, 5.117, 15.785], [6.776, 9.222, 8.699], [4.322, 3.231, 10.054], [1.913, 10.916, 14.892], [8.072, 8.752, 7.835], [2.862, 8.297, 11.312], [0.069, 4.48, 9.971], [1.938, 3.24, 6.884], [6.942, 10.249, 9.898], [0.971, 8.935, 16.522], [9.277, 5.41, 9.888], [1.843, 8.073, 8.358], [3.144, 2.26, 6.405], [1.124, 6.95, 13.338], [1.388, 6.0, 6.359], [6.522, 2.251, 10.578], [4.971, 0.527, 5.652], [7.455, 10.17, 14.331], [1.742, 9.541, 5.46], [8.9, 3.889, 15.22], [8.966, 5.626, 8.354], [0.009, 0.066, 11.114], [0.847, 10.506, 16.045], [0.643, 9.047, 7.817], [0.4, 2.81, 6.58], [10.389, 1.423, 10.268], [2.182, 4.626, 6.121], [6.734, 7.085, 11.936], [0.567, 8.434, 13.591], [7.006, 9.18, 5.407], [5.868, 2.868, 6.096], [1.496, 6.551, 7.89], [10.315, 5.756, 6.061], [8.362, 9.943, 15.65], [6.331, 7.756, 9.379], [8.16, 8.385, 6.24], [7.802, 3.061, 11.17], [7.659, 3.511, 12.709], [10.125, 0.452, 6.189], [8.85, 5.644, 6.73], [1.219, 2.298, 10.666], [0.329, 9.528, 6.279], [9.345, 6.648, 10.882], [4.987, 1.571, 8.156], [9.086, 2.172, 10.84], [5.002, 5.676, 10.42], [9.874, 1.693, 7.161], [2.782, 9.748, 12.01], [4.443, 8.078, 11.139], [2.157, 7.042, 5.382], [4.776, 8.752, 16.418], [5.701, 7.114, 10.709], [2.488, 4.684, 10.825], [2.134, 7.071, 12.065], [5.635, 9.435, 7.572], [4.702, 1.822, 6.563], [6.578, 3.609, 8.458], [3.113, 8.473, 7.434], [4.09, 4.501, 11.072], [2.09, 8.327, 9.887], [1.97, 3.516, 8.469], [1.493, 3.761, 9.978], [10.328, 1.296, 8.646], [8.047, 4.34, 6.266], [5.587, 2.624, 9.285], [7.188, 3.207, 6.988], [5.518, 9.542, 5.958], [2.661, 2.932, 22.605], [9.66, 1.462, 23.998], [-0.368, 7.554, 17.322], [6.157, 2.931, 22.609], [4.406, 5.419, 24.374], [4.412, 7.86, 24.425], [3.188, 10.452, 19.705], [4.413, 10.668, 24.371], [5.951, 0.472, 19.341], [7.805, 10.82, 16.946], [7.969, 6.534, 20.381], [2.724, 1.492, 20.735], [5.993, 3.15, 18.641], [9.519, 7.741, 20.476], [9.658, 5.46, 22.418], [9.655, 8.183, 22.612], [9.666, 10.711, 22.413], [8.382, 1.379, 19.69], [0.913, 10.666, 24.369], [4.536, 9.856, 18.242], [2.658, 5.46, 22.419], [2.667, 8.065, 20.193], [9.659, 2.934, 22.611], [6.223, 7.339, 20.23], [0.829, 1.607, 20.458], [2.659, 8.181, 22.615], [7.907, 5.419, 24.373], [4.383, 6.021, 16.21], [6.163, 8.179, 22.606], [2.704, 2.292, 16.669], [7.799, 10.15, 18.987], [0.809, 4.203, 20.76], [0.913, 2.607, 24.421], [2.662, 1.461, 23.996], [4.951, 4.526, 17.738], [7.905, 7.864, 24.432], [6.406, 8.555, 18.534], [5.451, 6.168, 18.815], [7.901, 3.562, 20.837], [2.665, 10.706, 22.414], [6.159, 6.713, 24.002], [7.907, 4.049, 22.9], [4.54, 8.465, 20.788], [-0.219, 3.662, 18.438], [4.008, 0.885, 17.145], [8.427, 8.414, 16.193], [6.158, 1.464, 24.0], [7.908, 9.299, 22.897], [4.389, 2.678, 20.805], [0.906, 5.416, 24.373], [7.913, 10.672, 24.365], [3.047, 8.393, 18.281], [1.313, 5.014, 18.972], [0.908, 9.297, 22.897], [-0.028, 6.602, 19.119], [4.521, 3.297, 16.012], [2.868, 3.736, 18.106], [4.407, 2.612, 24.428], [4.408, 4.051, 22.9], [4.412, 9.297, 22.898], [0.903, 7.858, 24.427], [6.16, 10.709, 22.416], [9.654, 6.712, 24.003], [6.352, 2.283, 20.321], [0.873, 8.704, 20.841], [0.91, 4.049, 22.898], [2.656, 6.711, 24.005], [9.203, 5.969, 16.531], [7.907, 2.612, 24.427], [6.16, 5.457, 22.418], [9.782, 2.851, 20.193], [6.793, 4.959, 16.828], [7.372, 9.477, 12.18], [8.028, 4.565, 10.552], [6.181, 1.789, 16.397], [2.13, 6.36, 14.511], [2.669, 6.18, 19.792], [6.252, 7.303, 16.689], [1.981, 3.539, 15.208], [7.522, 1.731, 13.832], [4.37, 4.31, 12.626], [2.911, 7.618, 16.323], [1.064, 10.329, 13.026], [0.394, 4.92, 15.399], [-0.112, 5.87, 13.437], [9.079, 2.374, 17.011], [4.967, 0.035, 11.057], [1.024, 1.17, 17.15], [7.868, 9.085, 20.769], [8.198, 5.738, 12.695], [1.271, 6.167, 17.016], [9.866, 10.567, 15.296], [9.633, 8.696, 10.605], [7.374, 6.088, 14.641], [3.726, 4.686, 14.586], [9.387, 8.84, 18.708]]}, "run_times": ["melt and quench of 2 cells with the learned potential PET-MAD, 64 runs (168 atoms): 2,308 to 5,326 s each on 4 vCPUs (AMD EPYC, Intel Xeon).", "r²SCAN relaxation, 125 runs (168 atoms): 147 to 1,434 s each on 16 vCPUs (AMD EPYC, Intel Xeon).", "HSE06 single point, 4 runs (168 atoms): 546 to 1,213 s each on 16 vCPUs (AMD EPYC, Intel Xeon)."]}